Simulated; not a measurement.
{"formula": "LiScP2O7", "space_group": "P2_1", "property": "electric field gradients and quadrupole couplings", "method": {"name": "r²SCAN", "program": "dft", "known_error": "In our tests on 74 crystals, 83 quadrupole couplings of various elements lay typically 10% from the measured ones, and within 25% four times in five, though small ones can be far off."}, "notes": ["The gradients are for atoms at rest. Vzz is the tensor's principal value of largest size. A coupling is the size of eQVzz/h, for the isotope's tabulated quadrupole moment Q (Stone, IAEA, INDC(NDS)-0833, 2021). A site's number counts its element's sites in the structure's order.", "The remaining notes are on the crystal's structure and ground state.", "The gap in r²SCAN is typically 20 to 30% too narrow, by our tests."], "caution": "Some of these results are doubtful; see the notes after them.", "structure": {"cell": {"a": 4.942, "b": 8.392, "c": 7.066, "beta": 109.56}, "sites": [["Li", "2a", 0.1831, 0, 0.1604], ["Sc", "2a", 0.2142, 0.3543, 0.2321], ["P", "2a", 0.2086, 0.0684, 0.5782], ["P", "2a", 0.4044, 0.676, 0.0325], ["O", "2a", 0.0523, 0.5301, 0.3657], ["O", "2a", 0.1377, 0.1522, 0.3765], ["O", "2a", 0.2025, 0.8185, 0.992], ["O", "2a", 0.2419, 0.5192, 0.0145], ["O", "2a", 0.3988, 0.1974, 0.7364], ["O", "2a", 0.3914, 0.9221, 0.5838], ["O", "2a", 0.3966, 0.1762, 0.0912]], "relaxed_in": "r²SCAN", "starting_structure": "a measured one from the Crystallography Open Database"}, "values": {"sites": {"Li": {"Vzz_1e21_V_per_m2": 0.154, "asymmetry": 0.64, "isotope": "7Li", "quadrupole_coupling_size_MHz": 0.148, "highest_NQR_line_MHz": 0.079}, "Sc": {"Vzz_1e21_V_per_m2": 1.32, "asymmetry": 0.92, "Vzz_axis": "at 69° to its shortest bond (to O)", "isotope": "45Sc", "quadrupole_coupling_size_MHz": 7.03, "highest_NQR_line_MHz": 1.37}, "P1": {"Vzz_1e21_V_per_m2": 5.56, "asymmetry": 0.26}, "P2": {"Vzz_1e21_V_per_m2": 5.19, "asymmetry": 0.19}, "O1": {"Vzz_1e21_V_per_m2": 8.6, "asymmetry": 0.06, "isotope": "17O", "quadrupole_coupling_size_MHz": 5.32, "highest_NQR_line_MHz": 1.6}, "O2": {"Vzz_1e21_V_per_m2": 9.0, "asymmetry": 0.26, "isotope": "17O", "quadrupole_coupling_size_MHz": 5.57, "highest_NQR_line_MHz": 1.65}, "O3": {"Vzz_1e21_V_per_m2": 9.04, "asymmetry": 0.28, "isotope": "17O", "quadrupole_coupling_size_MHz": 5.59, "highest_NQR_line_MHz": 1.65}, "O4": {"Vzz_1e21_V_per_m2": 9.05, "asymmetry": 0.26, "isotope": "17O", "quadrupole_coupling_size_MHz": 5.6, "highest_NQR_line_MHz": 1.66}, "O5": {"Vzz_1e21_V_per_m2": 13.1, "asymmetry": 0.54, "isotope": "17O", "quadrupole_coupling_size_MHz": 8.09, "highest_NQR_line_MHz": 2.31}, "O6": {"Vzz_1e21_V_per_m2": 8.44, "asymmetry": 0.41, "isotope": "17O", "quadrupole_coupling_size_MHz": 5.23, "highest_NQR_line_MHz": 1.52}, "O7": {"Vzz_1e21_V_per_m2": 9.13, "asymmetry": 0.14, "isotope": "17O", "quadrupole_coupling_size_MHz": 5.65, "highest_NQR_line_MHz": 1.69}}}, "ground_state": {"method": "r²SCAN", "program": "dft", "energy_above_hull_meV_per_atom": 0, "magnetic_order": "none"}, "notes_on_the_results": {"notes": ["Where the asymmetry is near 1, Vzz's sign and axis say little."]}, "run_times": {"this_property": ["r²SCAN single point with electric field gradients (22 atoms, 144 k-points): 18 s on 16 vCPUs (AMD EPYC)."]}}